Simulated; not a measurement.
{"material": "amorphous Ti₀.₉Y₀.₁O₁.₁₉N₀.₅₁ on SiGe₃", "family": "amorphous insulators on silicon, germanium and other cubic channels", "design": {"channel": "SiGe3", "host": "Ti", "guest": "Y", "share": 0.1, "nitrogen": 0.3}, "what": "one periodic stack of amorphous Ti₀.₉Y₀.₁O₁.₁₉N₀.₅₁ and SiGe₃(001), with two interfaces", "formula": "Ti44Y5Ge64N29O68Si24", "method": "A stack is periodic, with two abrupt interfaces on SiGe₃(001), and has no native oxide, interlayer, hydrogen or fixed charge. The insulator has just enough extra anions to take the electrons of the faces' cut bonds. The channel is an unstrained, ordered cell of eight atoms, and not a random alloy. The insulator was melted and quenched between the faces by the learned potential PET-MAD, with every mass set to 25 u, under restraints that keep the channel whole, its back bonds free of anions, the anions apart and the film unpolarised. Then r²SCAN relaxed it for up to about eight steps at one k-point, with the channel's inner planes held, and lined up the two sides by the potentials at their atoms. The insulator's edges are medians over 6 cells of the glass alone, which PET-MAD quenched and r²SCAN relaxed. They are from PBE0 with 1/ε∞ of exact exchange, in one snapshot of PET-MAD's zero-point and 300 K vibrations. The channel's edges are HSE06's at r²SCAN's lattice, with the valence edge raised as spin–orbit coupling raises r²SCAN's. The code is our DFT code, but for the channel's lattice and spin–orbit shift and the glass's ε∞, which are VASP's.", "check_against_measurements": {"summary": "This method failed its check, against internal photoemission from one group on 12 channels and photoemission from seven groups on silicon. Between channels, a change in the insulator's conduction edge over the channel's valence edge was 0.68 eV off (root mean square), where 0.5 was allowed and predicting no change gives 0.70. A change of insulator was 0.69 eV off for electrons, against 0.64, and 0.87 for holes, against 0.92. Without silica, both were about twice as far off as predicting no change. Against internal photoemission, the conduction edges of insulators other than silica lay 0.5 eV too low on silicon, on average, and 0.5 eV too high on germanium. Barriers for holes were 0.7 eV too high on average, and Al₂O₃'s and HfO₂'s on silicon 0.9 to 2.3 eV too high. Nine of the alloy channels weren't compared, SiGe among them. The channel's gap, which the barrier for electrons subtracts, is unchecked, as are the density, the permittivity and the bonds.", "properties": {}}, "caveats": ["The potential feels no long-range field, and it sets where the ions near the interface end up, and so the interface's dipole. Melting eight pairs again in r²SCAN moved their mean barriers by up to 0.7 eV, and the standard errors leave that out.", "A stack has a gap if r²SCAN gives it over 0.3 eV at its one k-point. The others are averaged in, and the mean is unsound if they are the majority.", "By our own rule, a cell is partly crystallised if its cations' strongest Bragg peak is over half a perfect crystal's. Glassy ones have 0.15 to 0.4 of it, and some lie between.", "The hybrid's gaps of these glasses can miss those of real films by about 2 eV either way. Silica's is 9.9 eV against a measured 8.9 (Afanas'ev and Stesmans, 2000)."], "this_stack": {"electron_barrier_ev": -0.248, "hole_barrier_ev": 2.565, "r2scan_gap_at_one_k_point_ev": 0.234}, "mean_of_all_stacks": {"electron_barrier_ev": 0.331, "hole_barrier_ev": 1.98, "percent_with_a_gap": 70.0}, "partly_crystallised": false, "strongest_bragg_peak_of_the_cations": 0.258, "mean_atom_of_the_channel_faces": {"bonds_to_insulator_anions": 1.938, "bonds_to_insulator_cations": 0.062, "bonds_along_the_face": 0.0, "share_with_under_four_bonds": 0.062}, "largest_force_left_ev_angstrom": 0.142, "quench_ps": 13.8, "structure_from_learned_potential": {"lattice_angstrom": [[11.229, 0.0, 0.0], [0.0, 11.229, 0.0], [0.0, 0.0, 31.006]], "sites_fractional": [["Ge", 0.0138, 0.033, 0.4573], ["Ge", 0.2912, 0.2923, 0.4538], ["Ge", 0.0421, 0.5253, 0.4534], ["Ge", 0.2199, 0.7425, 0.4601], ["Ge", 0.52, 0.0126, 0.4497], ["Ge", 0.7181, 0.2384, 0.4428], ["Ge", 0.5021, 0.5009, 0.4388], ["Ge", 0.7103, 0.696, 0.4548], ["Ge", 0.3689, 0.1237, 0.4089], ["Ge", 0.3642, 0.6408, 0.4078], ["Ge", 0.8812, 0.1306, 0.4058], ["Ge", 0.8777, 0.6182, 0.4097], ["Si", 0.1434, 0.3872, 0.4062], ["Si", 0.1155, 0.8832, 0.4107], ["Si", 0.6198, 0.3742, 0.3951], ["Si", 0.6315, 0.8654, 0.4089], ["Si", 0.2449, 0.9962, 0.3647], ["Si", 0.2557, 0.5079, 0.3611], ["Si", 0.7522, 0.9971, 0.3641], ["Si", 0.7547, 0.5004, 0.361], ["Ge", 0.0081, 0.2608, 0.3633], ["Ge", 0.9988, 0.7527, 0.3645], ["Ge", 0.4919, 0.2422, 0.3593], ["Ge", 0.5007, 0.7549, 0.3627], ["Ge", 0.1264, 0.1236, 0.3169], ["Ge", 0.3736, 0.3764, 0.3169], ["Ge", 0.1264, 0.6236, 0.3169], ["Ge", 0.3736, 0.8764, 0.3169], ["Ge", 0.6264, 0.1236, 0.3169], ["Ge", 0.8736, 0.3764, 0.3169], ["Ge", 0.6264, 0.6236, 0.3169], ["Ge", 0.8736, 0.8764, 0.3169], ["Ge", 0.0014, 0.9986, 0.2706], ["Ge", 0.2486, 0.2514, 0.2706], ["Ge", 0.0014, 0.4986, 0.2706], ["Ge", 0.2486, 0.7514, 0.2706], ["Ge", 0.5014, 0.9986, 0.2706], ["Ge", 0.7486, 0.2514, 0.2706], ["Ge", 0.5014, 0.4986, 0.2706], ["Ge", 0.7486, 0.7514, 0.2706], ["Ge", 0.3736, 0.1236, 0.2253], ["Ge", 0.3736, 0.6236, 0.2253], ["Ge", 0.8736, 0.1236, 0.2253], ["Ge", 0.8736, 0.6236, 0.2253], ["Si", 0.1264, 0.3764, 0.2253], ["Si", 0.1264, 0.8764, 0.2253], ["Si", 0.6264, 0.3764, 0.2253], ["Si", 0.6264, 0.8764, 0.2253], ["Si", 0.2486, 0.9986, 0.1811], ["Si", 0.2486, 0.4986, 0.1811], ["Si", 0.7486, 0.9986, 0.1811], ["Si", 0.7486, 0.4986, 0.1811], ["Ge", 0.0014, 0.2514, 0.1811], ["Ge", 0.0014, 0.7514, 0.1811], ["Ge", 0.5014, 0.2514, 0.1811], ["Ge", 0.5014, 0.7514, 0.1811], ["Ge", 0.1264, 0.1236, 0.1358], ["Ge", 0.3736, 0.3764, 0.1358], ["Ge", 0.1264, 0.6236, 0.1358], ["Ge", 0.3736, 0.8764, 0.1358], ["Ge", 0.6264, 0.1236, 0.1358], ["Ge", 0.8736, 0.3764, 0.1358], ["Ge", 0.6264, 0.6236, 0.1358], ["Ge", 0.8736, 0.8764, 0.1358], ["Ge", 0.9962, 0.0071, 0.0892], ["Ge", 0.2563, 0.247, 0.0897], ["Ge", 0.9989, 0.5013, 0.0851], ["Ge", 0.2449, 0.7564, 0.0871], ["Ge", 0.5094, 0.9872, 0.0901], ["Ge", 0.748, 0.2572, 0.0866], ["Ge", 0.4945, 0.5013, 0.0857], ["Ge", 0.7551, 0.7413, 0.088], ["Ge", 0.3827, 0.1103, 0.0468], ["Ge", 0.3712, 0.6396, 0.0383], ["Ge", 0.872, 0.1282, 0.0406], ["Ge", 0.8589, 0.6139, 0.0337], ["Si", 0.1412, 0.3787, 0.0453], ["Si", 0.1191, 0.8877, 0.0437], ["Si", 0.6178, 0.3722, 0.0389], ["Si", 0.6434, 0.8743, 0.0438], ["Si", 0.2352, 0.0242, 0.0002], ["Si", 0.2647, 0.4897, 0.9971], ["Si", 0.7587, 0.9926, 0.9957], ["Si", 0.6887, 0.5143, 0.9865], ["Ge", 0.0285, 0.2449, 0.0002], ["Ge", 0.9624, 0.7934, 0.9999], ["Ge", 0.543, 0.1857, 0.9997], ["Ge", 0.5293, 0.7496, 0.9935], ["O", 0.2247, 0.6379, 0.7037], ["O", 0.6026, 0.344, 0.6511], ["N", 0.9558, 0.6464, 0.5601], ["O", 0.1501, 0.1373, 0.9821], ["O", 0.6541, 0.2749, 0.5651], ["O", 0.9134, 0.8344, 0.8595], ["N", 0.481, 0.7497, 0.7418], ["N", 0.5967, 0.6211, 0.9663], ["N", 0.0231, 0.3249, 0.8629], ["O", 0.0003, 0.8774, 0.54], ["O", 0.254, 0.8436, 0.7548], ["Ti", 0.7476, 0.7413, 0.6424], ["Ti", 0.3991, 0.8716, 0.5406], ["N", 0.3999, 0.4477, 0.7594], ["O", 0.7659, 0.7625, 0.5049], ["Ti", 0.3935, 0.9118, 0.7365], ["O", 0.8236, 0.1555, 0.7166], ["Ti", 0.4989, 0.3773, 0.6981], ["O", 0.5361, 0.1365, 0.8058], ["Y", 0.3144, 0.3711, 0.5578], ["N", 0.6362, 0.0664, 0.9729], ["O", 0.7262, 0.4265, 0.947], ["O", 0.5839, 0.0296, 0.5982], ["Ti", 0.5142, 0.1337, 0.7451], ["O", 0.2123, 0.0595, 0.6599], ["Ti", 0.0993, 0.4026, 0.9111], ["O", 0.6755, 0.8406, 0.8292], ["Ti", 0.384, 0.6751, 0.6927], ["Ti", 0.7927, 0.6762, 0.5564], ["O", 0.5517, 0.2672, 0.8887], ["O", 0.6718, 0.3606, 0.8287], ["N", 0.5089, 0.4681, 0.5566], ["Ti", 0.2521, 0.8082, 0.8194], ["Ti", 0.9482, 0.4699, 0.5463], ["O", 0.3322, 0.651, 0.913], ["O", 0.6224, 0.1251, 0.4634], ["O", 0.7267, 0.3276, 0.4888], ["O", 0.3128, 0.5925, 0.5647], ["N", 0.3967, 0.9166, 0.8177], ["O", 0.7671, 0.7987, 0.7494], ["Ti", 0.8917, 0.1354, 0.7682], ["Ti", 0.2072, 0.8931, 0.6413], ["O", 0.3768, 0.4178, 0.9758], ["O", 0.6877, 0.6684, 0.6909], ["O", 0.0039, 0.0285, 0.7455], ["O", 0.5006, 0.8115, 0.9382], ["O", 0.8201, 0.0596, 0.5603], ["Y", 0.4898, 0.008, 0.923], ["O", 0.1589, 0.786, 0.8713], ["Y", 0.9915, 0.0686, 0.6736], ["O", 0.4697, 0.0892, 0.6682], ["Ti", 0.1508, 0.626, 0.5572], ["O", 0.4139, 0.3937, 0.4692], ["Ti", 0.4715, 0.6082, 0.5828], ["Ti", 0.4106, 0.3394, 0.9247], ["O", 0.0568, 0.9517, 0.6179], ["N", 0.9285, 0.3316, 0.5825], ["O", 0.0181, 0.2746, 0.6715], ["Ti", 0.4913, 0.6455, 0.9081], ["O", 0.8527, 0.6402, 0.8144], ["N", 0.8031, 0.8357, 0.5864], ["Ti", 0.8539, 0.9176, 0.5272], ["O", 0.1994, 0.2768, 0.6118], ["Ti", 0.6657, 0.4153, 0.8908], ["Ti", 0.6524, 0.213, 0.8455], ["Ti", 0.0639, 0.3621, 0.6169], ["N", 0.6164, 0.5689, 0.4746], ["N", 0.1142, 0.4696, 0.5681], ["Y", 0.8027, 0.5991, 0.7434], ["Ti", 0.7477, 0.992, 0.6168], ["Ti", 0.6361, 0.8202, 0.7221], ["N", 0.7895, 0.0839, 0.8117], ["O", 0.7048, 0.5749, 0.8795], ["O", 0.2459, 0.2667, 0.5059], ["O", 0.8693, 0.0497, 0.8952], ["N", 0.9992, 0.3035, 0.9453], ["Ti", 0.2927, 0.0782, 0.8119], ["Ti", 0.4626, 0.6125, 0.7822], ["Ti", 0.2903, 0.3202, 0.7502], ["Ti", 0.5683, 0.2066, 0.611], ["N", 0.2509, 0.317, 0.908], ["O", 0.8404, 0.9515, 0.6608], ["Ti", 0.7859, 0.9684, 0.8536], ["Y", 0.0121, 0.9229, 0.9119], ["O", 0.6843, 0.642, 0.604], ["Ti", 0.0963, 0.8859, 0.7545], ["Ti", 0.007, 0.4114, 0.7067], ["O", 0.7806, 0.2666, 0.8878], ["Ti", 0.6419, 0.4398, 0.5213], ["N", 0.354, 0.2965, 0.6921], ["O", 0.6352, 0.5909, 0.7852], ["O", 0.3342, 0.0945, 0.8742], ["N", 0.7613, 0.1708, 0.633], ["Ti", 0.0683, 0.6657, 0.6735], ["O", 0.1668, 0.9761, 0.8083], ["Ti", 0.804, 0.2198, 0.5782], ["Ti", 0.3141, 0.1912, 0.6458], ["O", 0.6235, 0.022, 0.8698], ["Ti", 0.6844, 0.6707, 0.8336], ["O", 0.5114, 0.6714, 0.848], ["O", 0.2208, 0.2482, 0.8034], ["O", 0.0693, 0.7651, 0.9527], ["O", 0.627, 0.8704, 0.6565], ["Ti", 0.9888, 0.8095, 0.5975], ["N", 0.3653, 0.8558, 0.6772], ["O", 0.4996, 0.755, 0.5546], ["N", 0.4474, 0.5257, 0.7272], ["O", 0.7744, 0.5109, 0.5427], ["O", 0.06, 0.5781, 0.8884], ["N", 0.3508, 0.0932, 0.7533], ["O", 0.28, 0.8089, 0.5083], ["O", 0.4419, 0.6165, 0.6431], ["N", 0.0021, 0.5921, 0.7258], ["Ti", 0.555, 0.9604, 0.8132], ["Ti", 0.1425, 0.5865, 0.7611], ["Ti", 0.0801, 0.3501, 0.8068], ["O", 0.4723, 0.9655, 0.5016], ["O", 0.3465, 0.9271, 0.5972], ["O", 0.0904, 0.101, 0.8963], ["O", 0.058, 0.495, 0.6553], ["N", 0.073, 0.7527, 0.7898], ["N", 0.1346, 0.6255, 0.4873], ["O", 0.433, 0.1915, 0.9527], ["N", 0.6058, 0.2741, 0.7279], ["N", 0.4142, 0.225, 0.598], ["Ti", 0.9909, 0.6911, 0.8388], ["O", 0.2973, 0.657, 0.7986], ["Ti", 0.7361, 0.2803, 0.6892], ["O", 0.5036, 0.4739, 0.9027], ["N", 0.142, 0.7363, 0.6144], ["Ti", 0.4766, 0.9505, 0.6395], ["O", 0.8297, 0.4139, 0.7061], ["O", 0.1697, 0.5262, 0.9579], ["Ti", 0.2314, 0.1438, 0.9169], ["O", 0.9171, 0.7136, 0.6497], ["N", 0.1493, 0.4106, 0.7428], ["O", 0.9692, 0.4305, 0.4906], ["O", 0.0969, 0.8457, 0.6939], ["Ti", 0.1657, 0.6675, 0.9192], ["O", 0.961, 0.2861, 0.773], ["N", 0.5647, 0.971, 0.747], ["O", 0.0748, 0.5199, 0.8106], ["N", 0.8708, 0.9082, 0.9707], ["O", 0.2873, 0.993, 0.9513], ["Ti", 0.932, 0.2167, 0.8977], ["O", 0.8708, 0.9562, 0.471]]}, "structure_after_r2scan": {"lattice_angstrom": [[11.229, 0.0, 0.0], [0.0, 11.229, 0.0], [0.0, 0.0, 31.006]], "sites_fractional": [["Ge", 0.0195, 0.0394, 0.4607], ["Ge", 0.2998, 0.2904, 0.4562], ["Ge", 0.0386, 0.5179, 0.4545], ["Ge", 0.2126, 0.736, 0.4617], ["Ge", 0.5211, 0.0076, 0.4525], ["Ge", 0.716, 0.2319, 0.4432], ["Ge", 0.5018, 0.4994, 0.4376], ["Ge", 0.7096, 0.6954, 0.4539], ["Ge", 0.3712, 0.1202, 0.4111], ["Ge", 0.3611, 0.6393, 0.4088], ["Ge", 0.8835, 0.1277, 0.4073], ["Ge", 0.8778, 0.6149, 0.4108], ["Si", 0.1466, 0.3834, 0.4085], ["Si", 0.1104, 0.8836, 0.4133], ["Si", 0.6207, 0.3697, 0.3955], ["Si", 0.6292, 0.8641, 0.4096], ["Si", 0.2437, 0.9937, 0.3656], ["Si", 0.2536, 0.5055, 0.3615], ["Si", 0.7532, 0.998, 0.3644], ["Si", 0.7538, 0.4982, 0.361], ["Ge", 0.0073, 0.2593, 0.3636], ["Ge", 0.9997, 0.7519, 0.3649], ["Ge", 0.4904, 0.2402, 0.3595], ["Ge", 0.4992, 0.7537, 0.3628], ["Ge", 0.1264, 0.1236, 0.3169], ["Ge", 0.3736, 0.3764, 0.3169], ["Ge", 0.1264, 0.6236, 0.3169], ["Ge", 0.3736, 0.8764, 0.3169], ["Ge", 0.6264, 0.1236, 0.3169], ["Ge", 0.8736, 0.3764, 0.3169], ["Ge", 0.6264, 0.6236, 0.3169], ["Ge", 0.8736, 0.8764, 0.3169], ["Ge", 0.0014, 0.9986, 0.2706], ["Ge", 0.2486, 0.2514, 0.2706], ["Ge", 0.0014, 0.4986, 0.2706], ["Ge", 0.2486, 0.7514, 0.2706], ["Ge", 0.5014, 0.9986, 0.2706], ["Ge", 0.7486, 0.2514, 0.2706], ["Ge", 0.5014, 0.4986, 0.2706], ["Ge", 0.7486, 0.7514, 0.2706], ["Ge", 0.3736, 0.1236, 0.2253], ["Ge", 0.3736, 0.6236, 0.2253], ["Ge", 0.8736, 0.1236, 0.2253], ["Ge", 0.8736, 0.6236, 0.2253], ["Si", 0.1264, 0.3764, 0.2253], ["Si", 0.1264, 0.8764, 0.2253], ["Si", 0.6264, 0.3764, 0.2253], ["Si", 0.6264, 0.8764, 0.2253], ["Si", 0.2486, 0.9986, 0.1811], ["Si", 0.2486, 0.4986, 0.1811], ["Si", 0.7486, 0.9986, 0.1811], ["Si", 0.7486, 0.4986, 0.1811], ["Ge", 0.0014, 0.2514, 0.1811], ["Ge", 0.0014, 0.7514, 0.1811], ["Ge", 0.5014, 0.2514, 0.1811], ["Ge", 0.5014, 0.7514, 0.1811], ["Ge", 0.1264, 0.1236, 0.1358], ["Ge", 0.3736, 0.3764, 0.1358], ["Ge", 0.1264, 0.6236, 0.1358], ["Ge", 0.3736, 0.8764, 0.1358], ["Ge", 0.6264, 0.1236, 0.1358], ["Ge", 0.8736, 0.3764, 0.1358], ["Ge", 0.6264, 0.6236, 0.1358], ["Ge", 0.8736, 0.8764, 0.1358], ["Ge", 0.9961, 0.0069, 0.0901], ["Ge", 0.2558, 0.2468, 0.0909], ["Ge", 0.9973, 0.502, 0.0864], ["Ge", 0.245, 0.7558, 0.0884], ["Ge", 0.5087, 0.9876, 0.0911], ["Ge", 0.7478, 0.2574, 0.0877], ["Ge", 0.4944, 0.5007, 0.086], ["Ge", 0.7551, 0.74, 0.0885], ["Ge", 0.3814, 0.1109, 0.0479], ["Ge", 0.3694, 0.6396, 0.0392], ["Ge", 0.8695, 0.1266, 0.0419], ["Ge", 0.859, 0.613, 0.0335], ["Si", 0.1389, 0.3793, 0.0474], ["Si", 0.1186, 0.8854, 0.0453], ["Si", 0.6185, 0.3713, 0.0395], ["Si", 0.6417, 0.8729, 0.0456], ["Si", 0.2334, 0.0226, 0.0031], ["Si", 0.2619, 0.4897, 0.9998], ["Si", 0.7566, 0.9895, 0.9979], ["Si", 0.69, 0.5123, 0.9878], ["Ge", 0.0262, 0.244, 0.0041], ["Ge", 0.9622, 0.7938, 0.0024], ["Ge", 0.5424, 0.1834, 0.0012], ["Ge", 0.5288, 0.7471, 0.996], ["O", 0.2226, 0.6236, 0.7075], ["O", 0.6114, 0.3519, 0.6484], ["N", 0.9408, 0.6363, 0.5634], ["O", 0.1491, 0.1377, 0.9861], ["O", 0.6491, 0.2597, 0.5634], ["O", 0.9089, 0.8282, 0.8625], ["N", 0.4687, 0.7348, 0.7394], ["N", 0.5926, 0.6165, 0.9695], ["N", 0.0139, 0.3308, 0.8683], ["O", 0.9894, 0.8633, 0.5426], ["O", 0.2551, 0.8625, 0.7557], ["Ti", 0.7354, 0.7273, 0.6434], ["Ti", 0.3888, 0.8663, 0.5431], ["N", 0.3866, 0.447, 0.7708], ["O", 0.7594, 0.7597, 0.5062], ["Ti", 0.392, 0.8902, 0.7271], ["O", 0.8044, 0.1569, 0.7199], ["Ti", 0.4703, 0.3787, 0.6857], ["O", 0.5559, 0.1323, 0.8036], ["Y", 0.3094, 0.3648, 0.5632], ["N", 0.6319, 0.0624, 0.9752], ["O", 0.7284, 0.4271, 0.9475], ["O", 0.5711, 0.0338, 0.6085], ["Ti", 0.5015, 0.1292, 0.7446], ["O", 0.1938, 0.0449, 0.6665], ["Ti", 0.0914, 0.4058, 0.9161], ["O", 0.6652, 0.8374, 0.8326], ["Ti", 0.3811, 0.6459, 0.694], ["Ti", 0.7782, 0.6661, 0.557], ["O", 0.5494, 0.267, 0.8898], ["O", 0.6756, 0.3615, 0.8325], ["N", 0.5073, 0.4622, 0.5595], ["Ti", 0.2514, 0.8211, 0.8216], ["Ti", 0.9371, 0.4615, 0.547], ["O", 0.333, 0.6476, 0.9179], ["O", 0.6249, 0.1184, 0.4675], ["O", 0.7211, 0.3254, 0.4893], ["O", 0.3074, 0.5787, 0.5716], ["N", 0.3911, 0.9193, 0.8277], ["O", 0.7623, 0.7952, 0.7512], ["Ti", 0.8847, 0.1297, 0.7689], ["Ti", 0.1898, 0.8812, 0.6396], ["O", 0.3733, 0.4133, 0.9802], ["O", 0.6769, 0.6602, 0.6941], ["O", 0.9981, 0.0249, 0.7448], ["O", 0.5006, 0.8099, 0.9409], ["O", 0.8117, 0.0453, 0.5649], ["Y", 0.4859, 0.0061, 0.9243], ["O", 0.1612, 0.7872, 0.874], ["Y", 0.9862, 0.0678, 0.6734], ["O", 0.4355, 0.0382, 0.6835], ["Ti", 0.1496, 0.6149, 0.5573], ["O", 0.4252, 0.3907, 0.4715], ["Ti", 0.4704, 0.5918, 0.5894], ["Ti", 0.4048, 0.3391, 0.9282], ["O", 0.0434, 0.9389, 0.6199], ["N", 0.9203, 0.3245, 0.5845], ["O", 0.0084, 0.2696, 0.6731], ["Ti", 0.492, 0.6421, 0.9109], ["O", 0.844, 0.6358, 0.8168], ["N", 0.7921, 0.8228, 0.5906], ["Ti", 0.844, 0.9084, 0.5277], ["O", 0.1863, 0.2602, 0.6132], ["Ti", 0.6599, 0.4115, 0.8927], ["Ti", 0.6519, 0.2096, 0.8476], ["Ti", 0.0556, 0.3553, 0.6185], ["N", 0.6123, 0.5714, 0.4759], ["N", 0.1065, 0.4618, 0.5699], ["Y", 0.7949, 0.5935, 0.7458], ["Ti", 0.7363, 0.9839, 0.6206], ["Ti", 0.6322, 0.8125, 0.7235], ["N", 0.7947, 0.0763, 0.8149], ["O", 0.6868, 0.5795, 0.8832], ["O", 0.259, 0.2648, 0.5095], ["O", 0.8662, 0.0453, 0.8983], ["N", 0.9925, 0.3021, 0.9493], ["Ti", 0.2752, 0.0919, 0.8191], ["Ti", 0.4488, 0.6076, 0.787], ["Ti", 0.2838, 0.3123, 0.7572], ["Ti", 0.5745, 0.2153, 0.6122], ["N", 0.2423, 0.3179, 0.9138], ["O", 0.8291, 0.9554, 0.6646], ["Ti", 0.7831, 0.9632, 0.8568], ["Y", 0.0101, 0.9195, 0.9134], ["O", 0.6673, 0.629, 0.6056], ["Ti", 0.091, 0.8827, 0.7541], ["Ti", 0.9993, 0.4084, 0.7089], ["O", 0.7757, 0.2594, 0.8909], ["Ti", 0.6321, 0.439, 0.5172], ["N", 0.3266, 0.2919, 0.6965], ["O", 0.6252, 0.5923, 0.7863], ["O", 0.3294, 0.1037, 0.878], ["N", 0.7512, 0.1708, 0.6338], ["Ti", 0.058, 0.6588, 0.6746], ["O", 0.1609, 0.9774, 0.8122], ["Ti", 0.8001, 0.2084, 0.5782], ["Ti", 0.2923, 0.1823, 0.6518], ["O", 0.6225, 0.0247, 0.8718], ["Ti", 0.6743, 0.6686, 0.8352], ["O", 0.4994, 0.6651, 0.8484], ["O", 0.2003, 0.2526, 0.8115], ["O", 0.0717, 0.7658, 0.9555], ["O", 0.6208, 0.8594, 0.6585], ["Ti", 0.9738, 0.7935, 0.5974], ["N", 0.3608, 0.8158, 0.6712], ["O", 0.4819, 0.7577, 0.5686], ["N", 0.4327, 0.4955, 0.7334], ["O", 0.7638, 0.5025, 0.5435], ["O", 0.056, 0.5799, 0.8922], ["N", 0.3458, 0.1346, 0.7655], ["O", 0.2751, 0.7934, 0.5124], ["O", 0.4415, 0.5446, 0.6501], ["N", 0.9967, 0.5842, 0.7282], ["Ti", 0.5478, 0.9587, 0.8153], ["Ti", 0.1389, 0.5752, 0.7623], ["Ti", 0.0632, 0.3535, 0.811], ["O", 0.4713, 0.9537, 0.5047], ["O", 0.3276, 0.9338, 0.5986], ["O", 0.0859, 0.1017, 0.8994], ["O", 0.0524, 0.4879, 0.6573], ["N", 0.0657, 0.7559, 0.7907], ["N", 0.129, 0.6173, 0.4907], ["O", 0.431, 0.191, 0.9544], ["N", 0.576, 0.2691, 0.7208], ["N", 0.4113, 0.231, 0.6142], ["Ti", 0.986, 0.6861, 0.8386], ["O", 0.2915, 0.6659, 0.7997], ["Ti", 0.7229, 0.2823, 0.6907], ["O", 0.4981, 0.4707, 0.9067], ["N", 0.1309, 0.7256, 0.6167], ["Ti", 0.46, 0.934, 0.6394], ["O", 0.8217, 0.4092, 0.7109], ["O", 0.167, 0.5263, 0.9608], ["Ti", 0.2246, 0.1465, 0.9218], ["O", 0.906, 0.7033, 0.6535], ["N", 0.1352, 0.4029, 0.7476], ["O", 0.9632, 0.4236, 0.4922], ["O", 0.0922, 0.8279, 0.6958], ["Ti", 0.1657, 0.6706, 0.9205], ["O", 0.9469, 0.2793, 0.7793], ["N", 0.5485, 0.9546, 0.7503], ["O", 0.0673, 0.5242, 0.8144], ["N", 0.871, 0.9065, 0.9734], ["O", 0.2842, 0.9926, 0.9542], ["Ti", 0.9286, 0.2144, 0.9011], ["O", 0.8728, 0.9645, 0.4766]]}, "definitions": "The barrier for holes is the channel's valence edge less the insulator's, and that for electrons is the insulator's conduction edge less the channel's. By our own rule, the glass's valence edge passes over one filled level for every 20 anions, which in oxides usually puts it 0.2 to 0.7 eV under the highest, and with nitrogen can put it further. Its conduction edge passes over up to as many empty levels that are spread over fewer than ten atoms.", "run_times": ["r²SCAN and HSE06 on the channel's crystal in our DFT code (8 atoms): 227 s on 16 vCPUs (AMD EPYC).", "melt, quench and vibrations of the glass with PET-MAD, 6 runs (108 atoms): 2,085 to 2,229 s each on 4 vCPUs (AMD EPYC).", "r²SCAN relaxation of the glass in our DFT code, 6 runs (108 atoms): 221 to 739 s each on 16 vCPUs (Intel Xeon).", "levels of the glass in our DFT code, once with HSE06 and twice with dielectric-dependent PBE0, 6 runs (108 atoms): 300 to 381 s each on 16 vCPUs (AMD EPYC, Intel Xeon).", "melt and quench of the insulator on the channel with PET-MAD, 10 runs (234 atoms): 623 to 1,504 s each on 16 vCPUs (AMD EPYC, Intel Xeon).", "r²SCAN relaxation of the stack in our DFT code, 10 runs (234 atoms): 295 to 646 s each on 16 vCPUs (Intel Xeon)."]}